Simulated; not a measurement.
{"formula": "MgPtAg2", "space_group": "P4/mmm", "property": "optical response and colour of a metal", "method": {"name": "r²SCAN", "program": "dft", "known_error": "In our tests on 21 metals, its reflectance near 633 nm missed the measured one by 4 percentage points in the median, but by 19 to 28 in copper, TiN and AuAl₂, and in an earlier test by 38 in VN."}, "notes": ["The spectrum is that of independent particles, without local fields or spin–orbit coupling. The free electrons' damping isn't calculated, but taken as 0.1 eV. The transitions between bands are smeared by 0.1 eV, and their lifetimes, which would smooth peaks and dips, are left out.", "A reflectance is a flat surface's at normal incidence, and the colour is that of its mirror reflection in daylight. They and ε are means over polarisations. The film is free-standing and has that mean ε, and the sunlight is AM1.5G. The sphere is far smaller than the wavelength, and a value for a range is a mean over photon energy.", "r²SCAN puts the filled d bands of Ag too high, so any transitions from them begin too low, in a true metal by some tenths of an eV.", "The lowest plasmon is taken as the first energy at which ε₁ rises through zero with an ε₂ under 2, or under 5 if that zero is sharp."], "values": {"unscreened_plasma_energy_of_free_electrons_eV": 6.03, "least_unscreened_plasma_energy_over_polarisations_eV": 5.46, "polarisation_of_plasmon_and_onset": "across c", "lowest_plasmon_eV": null, "interband_onset_eV": null, "reflectance_percent": {"450 nm": 55, "550 nm": 56, "633 nm": 70, "650 nm": 72}, "permittivity_at_633_nm": {"ε1": -11, "ε2": 9.9}, "interband_ε2": {"0.5 eV": 48, "0.75 eV": 74, "1 eV": 41, "1.25 eV": 28, "1.5 eV": 21, "2 eV": 9.2, "3 eV": 9.6, "5 eV": 4.4}, "plasmonic_quality_−ε1/ε2_at_633_nm": 1.1, "colour_CIELAB": {"L*": 81, "a*": 7, "b*": 4, "C*": 8}, "sunlight_absorbed_by_an_opaque_piece_percent": 29, "daylight_through_a_10_nm_film_percent": 36, "width_of_hyperbolic_range_eV": 0.0, "absorption_of_a_small_sphere_in_water_um2_per_um3": {"400 to 700 nm": 23, "700 to 1350 nm": 3.2}, "mean_interband_ε2_from_800_to_2500_nm": 44}, "structure": {"cell": {"a": 3.958, "c": 4.181}, "sites": [["Mg", "1a", 0, 0, 0], ["Pt", "1c", 0.5, 0.5, 0], ["Ag", "2e", 0, 0.5, 0.5]], "relaxed_in": "r²SCAN", "starting_structure": "a calculated one from the Alexandria database"}, "ground_state": {"method": "r²SCAN", "program": "dft", "energy_above_hull_meV_per_atom": 108, "magnetic_order": "none"}, "notes_on_the_results": {"notes": ["The free electrons' plasma energy is 6.03 eV (6.3 across c and 5.5 along c). The plasmon is given for light polarised across c, where the crystal conducts best. That polarisation's ε₁ first rises through zero at 7.54 eV, but with an ε₂ of 2.6 that is too damped to count as a plasmon. With such a loss a zero counts only if its width is under a fifth of its energy, and this one's width is more than that energy. That polarisation has no plasmon up to 24 eV.", "Up to 8 eV, the mean ε₂ of the transitions between bands has local peaks of 80 at 0.7 eV and 11 at 2.4 eV. For light polarised across c, the ε₂ of the transitions between bands is already over 1 at 0.3 eV, the lowest energy that is looked at, so no onset is given.", "At 633 nm, by axis, ε is −13 + 9.3i across c and −8.0 + 11i along c. Depending on the polarisation, it reflects 74% across c and 63% along c, a contrast of 11 points.", "The absorption of a small sphere of it in water has no strong, clear peak between 0.5 and 5 eV, but rises to 101 μm² per μm³ by 5 eV. The sphere's plasmon needs ε₁ near −3.5 and a small ε₂.", "From 7.55 eV to 7.61 eV, ε₁ is negative for one polarisation and positive for another. But to count as hyperbolic it has to be larger in size than ε₂ in both, and no such range is 0.05 eV wide. Within that stretch it comes nearest at 7.60 eV, where ε is 0.00 + 2.6i across c and −0.01 + 2.5i along c."]}, "run_times": {"this_property": ["r²SCAN single point with independent-particle optics (4 atoms, 896 k-points, 448-point k-mesh for the optics, 61 bands, k·p interpolation between the k-points): 24 s on 4 vCPUs (Intel Xeon)."]}}